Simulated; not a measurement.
{"formula": "Ti4WC4N", "space_group": "R-3m", "property": "Bader charges", "method": {"name": "r²SCAN, with Bader's analysis of the density", "program": "our DFT code", "known_error": "In our tests on over 100 crystals, our DFT code's and VASP's mean charges of an element differed by 0.01 e in the median, and by about 0.3 e at most, in perchlorates, where our DFT code's match a calculation with all the electrons."}, "notes": ["Sites are numbered by element in the order of the structure's list, and are given only where an element's atoms differ by 0.05 e or more.", "A Bader charge is not an oxidation state: in a salt it's usually smaller, and in an alloy it also counts how the atoms share the space.", "Our own script averages the atoms' charges, and gives any maximum of the density on a bond between two like atoms of a non-metal or metalloid to those atoms.", "Electrons between the atoms, as in an electride, count as an atom's unless the density has a maximum there.", "The values leave out spin–orbit coupling."], "structure": {"cell": {"a": 3.046, "c": 37.425}, "sites": [["Ti", "6c", 0, 0, 0.2], ["Ti", "6c", 0, 0, 0.4007], ["W", "3a", 0, 0, 0], ["C", "6c", 0, 0, 0.1009], ["C", "6c", 0, 0, 0.2997], ["N", "3b", 0, 0, 0.5]], "relaxed_in": "r²SCAN", "starting_structure": "a calculated one, made by putting other elements into a structure from the Materials Project or the Crystallography Open Database and relaxing it with the learned potential PET-OMat"}, "values": {"mean_charges_e": {"Ti": 1.81, "W": 1.76, "C": -1.81, "N": -1.76}, "charges_of_unlike_sites_e": {"Ti1": 1.84, "Ti2": 1.78, "C1": -1.87, "C2": -1.75}, "mean_basin_volumes_Å3": {"Ti": 7.7, "W": 10.9, "C": 11.7, "N": 11.7}}, "ground_state": {"method": "r²SCAN", "program": "our DFT code", "energy_above_hull_meV_per_atom": 51, "magnetic_order": "none"}, "run_times": {"this_property": ["Our DFT code, r²SCAN single point with Bader charges (10 atoms, 1,024 k-points): 19 s on 4 vCPUs (AMD EPYC)."]}}